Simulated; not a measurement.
{"step": "CH3C(N)NC* → CH3CN* + CN*", "face": "Ir(111)", "about": "Part of a network of reactions for the thermal atomic layer deposition of Ir on itself. The slab was cut from the crystal at rev-vdW-DF2's lattice (a = 3.859 Å), and is 11.1 Å thick, with its lowest 67% of atoms held. In rev-vdW-DF2's tests of this slab with Cl, CO and an adatom, a finer k-mesh than the energies' moved an energy of adsorption by up to 0.02 eV (1.0%), a wider cell (where the site was the same) by 0.05 eV (2.3%), and more held layers by 0.06 eV (2.9%), where the percentages are of those energies' mean size.", "method": "Plane-wave PAW DFT in our DFT code. rev-vdW-DF2 made the structures and vibrations, from starts that learned potentials proposed, and r²SCAN+rVV10, optB88-vdW and RPBE are single points on those structures. optB88-vdW is close kin to rev-vdW-DF2, so their agreement shows little, and RPBE has no dispersion, so it binds large fragments too weakly. A star marks what is adsorbed. Each fragment is alone in its cell on a clean face, where a film that grows is crowded and rough. Energies are electronic, with no zero-point energy unless they say so. The slab is Ir96, with its lowest 64 atoms held, in a cell of 1.03 nm² by 30 Å, with a dipole correction. Its k-mesh is 2×2 shifted for structures and 3×3 shifted for energies, which are extrapolated from a Gaussian smearing of 0.2 eV. Each energy had a search for lower electronic states. rev-vdW-DF2's also tested for a magnet, and the other methods have spin only where it found one. Wavenumbers are with the slab held still, so by the reduced mass the stretch of a bond to one of its atoms is too low, by up to about half where that atom is much the lighter. Reactants and products are each at their lowest found, and apart, from runs that aren't among those timed here. Atoms count as bonded within 1.22 times the sum of their covalent radii plus 0.1 Å, and hollows of different stacking aren't told apart.", "search": "The learned potential PET-MAD began 18 scans and 40 guesses with the bonds half made, and refined the lowest, which it also tried at 24 other places. Another learned potential climbed from 32 copies of the lowest tops. DFT tried 4 of the lowest paths, and a lower one may exist. Moves between sites and conformers are taken to be faster than the step. One calculator jumped between all these structures, which is the likely cause of any warning on its trajectory's energy.", "known_errors": ["Against 15 barriers of small molecules on Ru, Rh, Ir and NiAl, derived from measurements (three are those of functionals that match molecular beams, one of them RPBE), the mean absolute error was 0.41 eV (46% of the mean size) in rev-vdW-DF2, 0.50 (55%) in r²SCAN+rVV10, 0.35 (39%) in optB88-vdW and 0.16 (18%) in RPBE. On average rev-vdW-DF2 put the 7 from the gas 0.56 eV (77%) too low, the 5 splittings on the surface 0.29 eV (31%) too low and the 3 recombinations 0.28 eV (22%) too high. In rev-vdW-DF2, 29 differences between them of over 0.2 eV (0.87 on average) were 58% off, and 86% had the right sign. So rev-vdW-DF2 missed our pass mark (0.2 eV and 25%, with differences under 50% off and 85% right in sign). RPBE met it. Trends between faces are barely tested. No measured case had a halogen, a precursor or a large ligand, or was on Mo or a silicide.", "A random 162 steps were searched again on PET-MAD alone, about three times as hard and from another seed. In rev-vdW-DF2 its top was over 0.1 eV lower (about 14% of a typical barrier) in 24, and that much higher in 11. Only 10 of the lower ones were converged saddles that lead to the products, and those were at most 0.5 eV lower.", "As a test of the program alone, VASP made r²SCAN+rVV10 single points on the same structures for 1099 steps of smaller fragments without spin. Its barriers differed from our DFT code's by a mean 0.004 eV (0.6% of their mean size), and by at most 0.03."], "outcome": "The top is a saddle that was converged on DFT's forces, with a negative curvature along its mode. DFT relaxations from its two sides gave the structures before and after it. Those could stop at 0.05 eV/Å, so either may be a shelf and no true minimum.", "top_above_the_reactants_eV": {"rev-vdW-DF2": 0.96, "r²SCAN+rVV10": 0.95, "optB88-vdW": 0.87, "RPBE": 0.82, "range": "0.14 eV, 16% of their mean size (0.09 eV without RPBE)"}, "reaction_energy_eV": {"rev-vdW-DF2": 0.51, "r²SCAN+rVV10": 0.34, "optB88-vdW": 0.46, "RPBE": 0.48, "range": "0.17 eV, 38% of their mean size (0.17 eV without RPBE)", "signs": "agree"}, "rates": {"about": "By transition-state theory, at kT/h over the highest in free energy of the top and the two sides, with no tunnelling, diffusion or count of equivalent paths. Where two fragments meet, a constant is per site, and is to be multiplied by both coverages. The adsorbate's atoms vibrate harmonically on a rigid slab, with imaginary modes and those under 50 cm⁻¹ raised to that, which understates the entropy of what is loosely bound.", "°C": [200, 300, 400], "forward": {"rev-vdW-DF2_zero_point_change_to_the_top_eV": -0.07, "rev-vdW-DF2_prefactor_over_the_top_at_300_°C_per_s": "4.3e+13", "log10_rate_constant_per_s": {"rev-vdW-DF2": [4.0, 5.7, 7.0], "r²SCAN+rVV10": [4.1, 5.9, 7.1], "optB88-vdW": [4.9, 6.5, 7.7], "RPBE": [5.4, 7.0, 8.0], "range": [1.4, 1.3, 1.0], "range_without_RPBE": [0.9, 0.8, 0.7]}}, "backward": {"rev-vdW-DF2_zero_point_change_to_the_top_eV": 0.01, "rev-vdW-DF2_prefactor_over_the_top_at_300_°C_per_s": "6.1e+12", "log10_rate_constant_per_s": {"rev-vdW-DF2": [7.8, 8.7, 9.3], "r²SCAN+rVV10": [6.1, 7.3, 8.1], "optB88-vdW": [8.2, 9.0, 9.6], "RPBE": [9.0, 9.7, 10.2], "range": [2.9, 2.4, 2.1], "range_without_RPBE": [2.1, 1.7, 1.5]}}}, "in_rev-vdW-DF2": {"apart": {"CH3C(N)NC*": "C to 3 Ir; N to 3 Ir", "CH3CN*": "C to 2 Ir; N to 2 Ir", "CN*": "C to 2 Ir; N to 1 Ir"}, "along_the_path": {"before": {"eV_against_the_top_on_the_structures_mesh": -0.51, "parting_N2–C3_Å": 1.44, "bonded": "C to 3 Ir; N to 1 Ir (×2)"}, "top": {"eV_against_the_top_on_the_structures_mesh": 0.0, "parting_N2–C3_Å": 2.03, "bonded": "C to 3 Ir; N to 1 Ir (×2)"}, "after": {"eV_against_the_top_on_the_structures_mesh": -0.23, "parting_N2–C3_Å": 2.98, "bonded": "C to 3 Ir; N to 1 Ir (×2)"}}, "at_the_top": {"bonds_to_the_slab_Å": {"C1–Ir(s)": [2.04, 2.09, 2.15], "N2–Ir(s)": [2.29], "N8–Ir(s)": [1.97]}, "own_bonds_Å": {"C1–N2": 1.26, "C3–C4": 1.46, "C4–H5": 1.1, "C4–H6": 1.1, "C4–H7": 1.1, "C3–N8": 1.19}, "bader_charge_e": -0.63, "bader_charges_e": {"C1": 0.35, "N2": -0.99, "C3": 0.93, "C4": 0.1, "H5": 0.07, "H6": 0.05, "H7": 0.06, "N8": -1.2}, "work_function_eV": {"clean": 5.75, "with_it": 4.73}, "d_band_centre_of_the_bonded_atoms_when_clean_eV": -2.13, "largest_move_of_a_slab_atom_Å": 0.11, "wavenumbers_cm-1": "317i 59 124 141 185 198 242 322 351 380 427 456 479 946 996 1012 1350 1406 1416 1467 2015 2958 3029 3042", "structure_Å": "C1 0.00 0.00 1.36; N2 -0.84 -0.42 2.20; C3 -0.37 -2.25 2.96; C4 -0.50 -2.02 4.40; H5 -1.52 -1.69 4.62; H6 -0.27 -2.94 4.94; H7 0.18 -1.22 4.71; N8 -0.16 -3.00 2.06; Ir(s) -1.52 -0.77 0.05; Ir(s) 1.36 -0.78 0.06; Ir(s) -0.07 1.64 0.07; Ir(s) -0.07 -3.18 0.10"}}, "run_times": ["a search for a fragment's poses with the learned potential PET-MAD (104 atoms): 560 s on 16 vCPUs (AMD EPYC).", "a search for a step's saddles with the learned potential PET-MAD (104 atoms): 1,217 s on 16 vCPUs (Intel Xeon).", "rev-vdW-DF2 search for a saddle and its ends in our DFT code, with the learned potential PET-MAD choosing the steps, 2 runs (104 atoms): 1,042 to 1,192 s each on 16 vCPUs (AMD EPYC, Intel Xeon).", "rev-vdW-DF2 relaxation of a slab in our DFT code (96 atoms): 58 s on 16 vCPUs (AMD EPYC).", "rev-vdW-DF2 single point on a slab in our DFT code, with a search for lower electronic states, 3 runs (96 to 104 atoms): 37 to 535 s each on 16 vCPUs (AMD EPYC).", "r²SCAN+rVV10 single point on a slab in our DFT code, with a search for lower electronic states, 2 runs (96 to 104 atoms): 276 to 381 s each on 16 vCPUs (AMD EPYC).", "optB88-vdW single point on a slab in our DFT code, with a search for lower electronic states, 2 runs (96 to 104 atoms): 70 to 122 s each on 16 vCPUs (AMD EPYC).", "RPBE single point on a slab in our DFT code, with a search for lower electronic states, 2 runs (96 to 104 atoms): 52 to 72 s each on 16 vCPUs (AMD EPYC).", "searches for saddles and their ends with a learned potential, and not DFT (104 atoms): 16 s on one shared H100.", "rev-vdW-DF2 force constants of an adsorbate by finite differences in our DFT code, 2 runs (104 atoms): 656 to 879 s each on 16 vCPUs (AMD EPYC)."]}